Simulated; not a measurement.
{"formula": "AlSb2S4Br", "space_group": "C2/m", "property": "band gap", "method": {"name": "HSE06, without phonons or spin–orbit coupling, but for the values that name the coupling", "program": "dft", "known_error": "In our tests on 150 semiconductors to which it gave 1 to 4 eV, HSE06 missed the measured gap by 0.3 eV on average, and was up to about 1 eV too narrow in ionic ones."}, "notes": ["HSE06's band edges were sought on its k-mesh, at points where the ground state's bands lie at or near their edges, and where its own levels pointed to a narrower gap. So a place that symmetry doesn't fix is usually taken from those bands, and is only rough.", "The change that spin–orbit coupling makes to the gap is from HSE06 made self-consistent with it.", "In our tests on 16 gaps under 4 eV, HSE06 with the coupling was 0.2 eV narrower than measured on average, and it can be 1 eV narrower in an ionic crystal.", "Coordinates of k are in the reciprocal axes of the conventional cell."], "structure": {"cell": {"a": 12.065, "b": 3.682, "c": 9.397, "beta": 118}, "sites": [["Al", "2a", 0, 0, 0], ["Sb", "4i", 0.2116, 0, 0.7603], ["S", "4i", 0.1579, 0, 0.2794], ["S", "4i", 0.3891, 0, 0.0528], ["Br", "2d", 0, 0.5, 0.5]], "relaxed_in": "r²SCAN+rVV10", "starting_structure": "a calculated one, made by putting other elements into a structure from the Materials Project or the Crystallography Open Database and relaxing it with the learned potential PET-OMat"}, "values": {"band_gap_eV": 1.95, "gap_type": "indirect", "valence_top_at": "Γ", "conduction_bottom_at": "near k = (0.25, 0, −0.47)", "least_direct_gap_eV": 2.05, "least_direct_gap_at": "near k = (0.31, 0, −0.4)", "band_gap_with_spin_orbit_eV": 1.9, "least_direct_gap_with_spin_orbit_eV": 2.0}, "ground_state": {"method": "r²SCAN+rVV10", "program": "dft", "energy_above_hull_meV_per_atom": 28, "band_gap_eV": 1.57, "band_gap_with_spin_orbit_eV": 1.53, "magnetic_order": "none"}, "run_times": {"this_property": ["HSE06 single point with band energies, 2 runs (8 atoms): 6 s (24 k-points, bands at 2 k-points) and 8 s (54 k-points, bands at 6 k-points) on 16 vCPUs (AMD EPYC).", "HSE06+SOC single point with band energies (8 atoms, 24 k-points, bands at 2 k-points): 82 s on 16 vCPUs (Intel Xeon).", "Together these used 26 vCPU-minutes."]}}